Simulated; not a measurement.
{"formula": "AlWO4", "space_group": "C2/m", "property": "point defect", "of": {"defect": "N on O's site", "site": ["O", "4i", 0.3851, 0, 0.2226]}, "method": {"name": "HSE06 supercell at one k-point, with the atoms held where r²SCAN left them after a search in PBEsol, and corrected for its size", "program": "VASP 6.6.1, with our DFT code for the band gap and the permittivities, and pydefect 0.10.1 for the correction", "known_error": "Only two deep acceptors' levels were checked, which were 0.06 and 0.13 eV deeper than measured."}, "notes": ["Only the nearest neighbours are listed, so longer bonds may be left out.", "The remaining notes are on the crystal's structure and ground state.", "The gap in r²SCAN is typically 20 to 30% too narrow, by our tests."], "caution": "Some of these results are doubtful; see the notes after them.", "structure": {"cell": {"a": 9.112, "b": 5.72, "c": 4.56, "beta": 92.32}, "sites": [["Al", "4i", 0.2395, 0, 0.511], ["W", "4g", 0, 0.2721, 0], ["O", "4i", 0.0978, 0, 0.8001], ["O", "4i", 0.3851, 0, 0.2226], ["O", "8j", 0.1503, 0.2539, 0.3021]], "relaxed_in": "r²SCAN", "starting_structure": "a measured one from the Crystallography Open Database"}, "values": {"host_band_gap_eV": 2.34, "stable_charges": [1, 0, -1], "transition_levels": [{"charges": "+1/0", "above_valence_band_eV": 1.22, "below_conduction_band_eV": 1.12}, {"charges": "0/-1", "above_valence_band_eV": 1.37, "below_conduction_band_eV": 0.97}]}, "ground_state": {"method": "r²SCAN", "program": "our DFT code", "energy_above_hull_meV_per_atom": 0, "magnetic_order": "none"}, "notes_on_the_results": {"notes": ["Charges from +1 to −1 were calculated, in a supercell of 96 atoms whose images lie 10.8 Å apart. There, at one mean-value k-point, away from Γ, VASP relaxed eight defect structures with PBEsol, and then, with r²SCAN, the best at each charge that the defect held. A relaxation stops, often at its first step in the second functional, once it is predicted to gain under 4 meV more in the first or 8 meV in the second, and that gain is counted. One that runs out of steps may have up to 50 meV left. The size correction (after Kumagai and Oba) uses a static permittivity of 9 to 31 by axis. Of three sites it is on the one that is lowest at a charge of −1, by 0.49 and 0.66 eV in PBEsol. Its other charges were started only there, and on another site its levels may differ.", "VASP then ran HSE06 on three of the defect's structures and on the perfect cell, with the atoms held. Those are the states that were stable in r²SCAN or might become so, and the hybrid hasn't tested any other charge. The valence-band top is the perfect cell's highest level, moved by r²SCAN's step from its k-point to the true top, and the gap of 2.3 eV is HSE06's by our DFT code. These values leave out spin–orbit coupling, which narrows the ground state's gap by 0.02 eV.", "As the Fermi level rises through the gap, the defect's charge goes from +1 to 0, then −1. (+1/0) lies 1.22 eV above the valence-band top and 1.12 eV below the conduction-band bottom. (0/−1) lies 1.37 eV above the valence-band top and 0.97 eV below the conduction-band bottom.", "Counting from the valence-band top, the study from r²SCAN's energies, in the same gap, has (+1/0) at 1.34 eV; (0/−1) at 1.51 eV.", "At a charge of −1, it has 1 Al at 1.91 Å and 2 W at 1.92 Å, where O had 1 Al at 1.91 Å and 2 W at 1.98 Å. At a charge of 0, with one unpaired electron and 82% of the atoms' spin on two W, it has 2 W at 1.90 Å and 1 Al at 2.01 Å, where O had 1 Al at 1.91 Å and 2 W at 1.98 Å. At a charge of +1, it has 2 W at 1.86 Å and 1 Al at 2.18 Å, where O had 1 Al at 1.91 Å and 2 W at 1.98 Å.", "The charge 0 is stable by only 0.08 eV, which is within this method's error, so it may not be stable at all."]}, "run_times": {"this_property": ["Our DFT code, r²SCAN single point (12 atoms, 80 k-points): 4 s on 4 vCPUs (AMD EPYC).", "Our DFT code, HSE06 single point with band energies (12 atoms, 126 k-points, bands at 4 k-points): 43 s on 16 vCPUs (AMD EPYC).", "Our DFT code, r²SCAN single point with band energies (12 atoms, 189 k-points, bands at 4 k-points): 7 s on 4 vCPUs (AMD EPYC).", "Our DFT code, r²SCAN DFPT Γ-point phonons, permittivity and Born charges with their ground state (12 atoms, 192 k-points, 256-point k-mesh for the field's response in a reduced basis): 5.9 min on 16 vCPUs (AMD EPYC).", "pydefect, finite-size charge corrections, 10 runs: 2 to 3 s each on 4 vCPUs (AMD EPYC), summing to 21 s.", "Its runs, timed or not, include those on the perfect crystal, and the semilocal search for the defect's structures."]}}